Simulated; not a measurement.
{"formula": "ZnGa2Te4", "space_group": "I-4", "property": "point defect", "of": {"defect": "Si on Ga's site", "site": ["Ga", "2b", 0, 0, 0.5]}, "method": {"name": "DD-RSH-CAM supercell at one k-point, with the atoms held where r²SCAN+rVV10 left them after a search in PBEsol, and corrected for its size", "program": "VASP 6.6.1, with our DFT code for the band gap and the permittivities, and pydefect 0.10.1 for the correction", "known_error": "Seventeen donors' levels were 0.19 eV from measured ones on average, but the six deeper than 0.1 eV were 0.4 off and the worst 1.7."}, "notes": ["Only the nearest neighbours are listed, so longer bonds may be left out.", "The remaining notes are on the crystal's structure and ground state.", "The gap in r²SCAN+rVV10 is typically 20 to 30% too narrow, by our tests.", "With spin–orbit coupling a gap in r²SCAN+rVV10 is usually too narrow, so it needn't be nearer the real one than the gap without."], "caution": "Some of these results are doubtful; see the notes after them.", "values": {"host_band_gap_eV": 1.97, "stable_charges": [1, 0, -1], "transition_levels": [{"charges": "+1/0", "above_valence_band_eV": 1.6, "below_conduction_band_eV": 0.36}, {"charges": "0/-1", "above_valence_band_eV": 1.73, "below_conduction_band_eV": 0.24}]}, "structure": {"cell": {"a": 5.971, "c": 11.811}, "sites": [["Zn", "2a", 0, 0, 0], ["Ga", "2b", 0, 0, 0.5], ["Ga", "2c", 0, 0.5, 0.25], ["Te", "8g", 0.2327, 0.2645, 0.6335]], "relaxed_in": "r²SCAN+rVV10", "starting_structure": "a calculated one from the Materials Project"}, "ground_state": {"method": "r²SCAN+rVV10", "program": "our DFT code", "energy_above_hull_meV_per_atom": 0, "magnetic_order": "none"}, "notes_on_the_results": {"notes": ["Charges from +1 to −1 were calculated, in a supercell of 56 atoms whose images lie 11.9 Å apart. There, at one mean-value k-point, away from Γ, VASP relaxed ten defect structures with PBEsol, and then, with r²SCAN+rVV10, the best at each charge that the defect held. A relaxation stops, often at its first step in the second functional, once it is predicted to gain under 4 meV more in the first or 8 meV in the second, and that gain is counted. One that runs out of steps may have up to 50 meV left. The size correction (after Kumagai and Oba) uses a static permittivity of 11.4 to 11.9 by axis. Of two sites it is on the one that is lowest at a charge of +1, by 0.01 eV in PBEsol. Its other charges were started only there, and on another site its levels may differ.", "VASP then ran DD-RSH-CAM on three of the defect's structures and on the perfect cell, with the atoms held. Those are the states that were stable in r²SCAN or might become so, and the hybrid hasn't tested any other charge. The valence-band top is the perfect cell's highest level, moved by r²SCAN's step from its k-point to the true top, and the gap of 2.0 eV is DD-RSH-CAM's by our DFT code. These values leave out spin–orbit coupling, which narrows the ground state's gap by 0.27 eV. DD-RSH-CAM's share of exact exchange falls from 100% at short range to 11% at long range, which is the inverse of the crystal's electronic permittivity, and is half way between at 0.4 Å.", "As the Fermi level rises through the gap, the defect's charge goes from +1 to 0, then −1. (+1/0) lies 1.60 eV above the valence-band top and 0.36 eV below the conduction-band bottom. (0/−1) lies 1.73 eV above the valence-band top and 0.24 eV below the conduction-band bottom.", "Counting from the valence-band top, the study from r²SCAN+rVV10's energies, in HSE06's gap of 1.8 eV, has (+1/−1) at 1.49 eV. That puts (+1/−1) 0.31 eV below HSE06's conduction-band bottom.", "At a charge of +1, it has 4 Te at 2.55 Å, where Ga had 4 Te at 2.63 Å. At a charge of 0, with one unpaired electron and 72% of the atoms' spin on one Si and three Te, it has 4 Te at 2.61 to 2.64 Å, where Ga had 4 Te at 2.63 Å. At a charge of −1, it has 3 Te at 2.66 Å, 1 Zn at 3.00 Å and 1 Ga at 3.11 Å, where Ga had 4 Te at 2.63 Å (of which 1 Te is now 4.14 Å away), and lies 1.8 Å off the site.", "At a charge of −1 the extra electrons spread widely from each of the search's usual starting structures that settled in PBEsol, whose conduction band lies too low. So three distorted starting structures were relaxed again at a k-point where that band lies 0.23 eV higher. The lowest structure that kept those electrons localised was relaxed in r²SCAN+rVV10 at the usual k-point, and kept them there too.", "The charge 0 is stable by only 0.06 eV, which is within this method's error, so it may not be stable at all."]}, "run_times": {"this_property": ["Our DFT code, r²SCAN DFPT permittivity and Born charges with their ground state (7 atoms, 75 k-points, 7×7×7 k-mesh for the density and further k-points of its own for the field's response): 2.4 min on 4 vCPUs (Intel Xeon 6975P-C).", "Our DFT code, RPA@r²SCAN dielectric matrix at one q-point with its ground state (7 atoms, 4 k-points, 878 empty bands, 150 eV screening cutoff): 18 s on 16 vCPUs (AMD EPYC).", "Our DFT code, DD-RSH-CAM single point (7 atoms, 75 k-points): 63 s on 16 vCPUs (AMD EPYC).", "Our DFT code, DD-RSH-CAM's screened stand-in single point with band energies (7 atoms, 75 k-points, bands at 4 k-points): 98 s on 16 vCPUs (AMD EPYC).", "Our DFT code, r²SCAN single point, 2 runs (7 atoms): 6 s (4×4×4 k-mesh) and 13 s (200 k-points) on 4 vCPUs.", "Our DFT code, r²SCAN single point with band energies, 2 runs (7 atoms, 4×4×4 k-mesh): 8 s (bands at 27 k-points) and 18 s (bands at 62 k-points) on 4 vCPUs.", "Our DFT code, HSE06 single point with band energies (7 atoms, 75 k-points, bands at 4 k-points): 1.8 min on 16 vCPUs (AMD EPYC).", "Our DFT code, r²SCAN single point with band energies (7 atoms, 5×5×5 k-mesh, bands at 4 k-points): 9 s on 4 vCPUs (AMD EPYC).", "Our DFT code, r²SCAN DFPT Γ-point phonons, permittivity and Born charges with their ground state (7 atoms, 75 k-points, 7×7×7 k-mesh for the density and further k-points of its own for the field's response): 65 s on 16 vCPUs (AMD EPYC).", "pydefect, finite-size charge corrections, 12 runs: 2 to 3 s each on 4 vCPUs, summing to 25 s.", "Its runs, timed or not, include those on the perfect crystal, and the semilocal search for the defect's structures."]}}